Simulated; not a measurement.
{"series": "Responses to fields and strains: GaN with 12 Sc on cation sites, in a cell of 48 formula units, as a film", "what_changes": "the strain", "about": "These values are gathered from the members' own records, and the series may have further members that aren't given here. A pair of members is compared in the methods that have both. The methods disagree on it if two put it in opposite orders, each by more than any stated margin, and it's otherwise too close to tell if one is within that margin. Signs are counted likewise. A percentage is null where the mean size is within the margin. Agreement between methods doesn't show that they're right.", "quantities": [{"quantity": "the wurtzite phase's static permittivity along c", "methods_and_checks": ["DFT, for one domain at 0 K, from structures that the learned potential PET-MAD proposed. Each functional has its own relaxations. Against measurements, the static permittivity of stress-free cells in r²SCAN+rVV10 had errors of +0 to +1% (2 values) in GaN."], "members": [{"member": "-3%", "r²SCAN+rVV10": 11.34, "r²SCAN": 11.44, "PBEsol": 11.97, "LDA": 11.6}, {"member": "-2%", "r²SCAN+rVV10": 11.65, "r²SCAN": 11.74, "PBEsol": 12.3, "LDA": 11.91}, {"member": "-1%", "r²SCAN+rVV10": 12.04, "r²SCAN": 12.12, "PBEsol": 12.71, "LDA": 12.32}, {"member": "0%", "r²SCAN+rVV10": 12.5, "r²SCAN": 12.57, "PBEsol": 13.21, "LDA": 12.82}, {"member": "1%", "r²SCAN+rVV10": 13.06, "r²SCAN": 13.1, "PBEsol": 13.81, "LDA": 13.43}, {"member": "2%", "r²SCAN+rVV10": 13.7, "r²SCAN": 13.71, "PBEsol": 14.52, "LDA": 14.15}, {"member": "3%", "r²SCAN+rVV10": 14.42, "r²SCAN": 14.39, "PBEsol": 15.34, "LDA": 14.98}], "agreement": {"margin": 0.05, "all methods": {"on_each_member's_sign": {"agree": 7, "disagree": 0}, "on_each_pair's_order": {"agree": 21, "disagree": 0}}, "r²SCAN against r²SCAN+rVV10": {"on_each_member's_sign": {"agree": 7, "disagree": 0}, "on_each_pair's_order": {"agree": 21, "disagree": 0}, "mean_difference": 0.0514, "mean_absolute_difference_as_percent_of_the_mean_size": 0.5, "mean_absolute_difference_in_changes_between_members_as_percent_of_their_mean_size": 4.1}, "PBEsol against r²SCAN+rVV10": {"on_each_member's_sign": {"agree": 7, "disagree": 0}, "on_each_pair's_order": {"agree": 21, "disagree": 0}, "mean_difference": 0.736, "mean_absolute_difference_as_percent_of_the_mean_size": 5.8, "mean_absolute_difference_in_changes_between_members_as_percent_of_their_mean_size": 9.0}, "LDA against r²SCAN+rVV10": {"on_each_member's_sign": {"agree": 7, "disagree": 0}, "on_each_pair's_order": {"agree": 21, "disagree": 0}, "mean_difference": 0.357, "mean_absolute_difference_as_percent_of_the_mean_size": 2.8, "mean_absolute_difference_in_changes_between_members_as_percent_of_their_mean_size": 9.5}}}, {"quantity": "the wurtzite phase's e33, in C/m²", "methods_and_checks": ["DFT, for one domain at 0 K, from structures that the learned potential PET-MAD proposed. Each functional has its own relaxations. This quantity wasn't checked against measurements in GaN."], "members": [{"member": "-3%", "r²SCAN+rVV10": 0.72, "r²SCAN": 0.66, "PBEsol": 0.67, "LDA": 0.75}, {"member": "-2%", "r²SCAN+rVV10": 0.98, "r²SCAN": 0.9, "PBEsol": 0.92, "LDA": 1.01}, {"member": "-1%", "r²SCAN+rVV10": 1.24, "r²SCAN": 1.16, "PBEsol": 1.19, "LDA": 1.29}, {"member": "0%", "r²SCAN+rVV10": 1.52, "r²SCAN": 1.43, "PBEsol": 1.48, "LDA": 1.58}, {"member": "1%", "r²SCAN+rVV10": 1.8, "r²SCAN": 1.71, "PBEsol": 1.77, "LDA": 1.89}, {"member": "2%", "r²SCAN+rVV10": 2.09, "r²SCAN": 1.99, "PBEsol": 2.07, "LDA": 2.2}, {"member": "3%", "r²SCAN+rVV10": 2.37, "r²SCAN": 2.26, "PBEsol": 2.38, "LDA": 2.51}], "agreement": {"margin": 0.015, "all methods": {"on_each_member's_sign": {"agree": 7, "disagree": 0}, "on_each_pair's_order": {"agree": 21, "disagree": 0}}, "r²SCAN against r²SCAN+rVV10": {"on_each_member's_sign": {"agree": 7, "disagree": 0}, "on_each_pair's_order": {"agree": 21, "disagree": 0}, "mean_difference": -0.0871, "mean_absolute_difference_as_percent_of_the_mean_size": 5.7, "mean_absolute_difference_in_changes_between_members_as_percent_of_their_mean_size": 2.6}, "PBEsol against r²SCAN+rVV10": {"on_each_member's_sign": {"agree": 7, "disagree": 0}, "on_each_pair's_order": {"agree": 21, "disagree": 0}, "mean_difference": -0.0343, "mean_absolute_difference_as_percent_of_the_mean_size": 2.4, "mean_absolute_difference_in_changes_between_members_as_percent_of_their_mean_size": 3.8}, "LDA against r²SCAN+rVV10": {"on_each_member's_sign": {"agree": 7, "disagree": 0}, "on_each_pair's_order": {"agree": 21, "disagree": 0}, "mean_difference": 0.0729, "mean_absolute_difference_as_percent_of_the_mean_size": 4.8, "mean_absolute_difference_in_changes_between_members_as_percent_of_their_mean_size": 6.9}}}, {"quantity": "the wurtzite phase's d33 with its plane clamped, in pm/V", "methods_and_checks": ["DFT, for one domain at 0 K, from structures that the learned potential PET-MAD proposed. Each functional has its own relaxations. This quantity wasn't checked against measurements in GaN."], "members": [{"member": "-3%", "r²SCAN+rVV10": 2.12, "r²SCAN": 1.93, "PBEsol": 2.06, "LDA": 2.17}, {"member": "-2%", "r²SCAN+rVV10": 3.09, "r²SCAN": 2.87, "PBEsol": 3.07, "LDA": 3.17}, {"member": "-1%", "r²SCAN+rVV10": 4.25, "r²SCAN": 3.98, "PBEsol": 4.29, "LDA": 4.39}, {"member": "0%", "r²SCAN+rVV10": 5.64, "r²SCAN": 5.31, "PBEsol": 5.77, "LDA": 5.88}, {"member": "1%", "r²SCAN+rVV10": 7.29, "r²SCAN": 6.86, "PBEsol": 7.55, "LDA": 7.66}, {"member": "2%", "r²SCAN+rVV10": 9.17, "r²SCAN": 8.67, "PBEsol": 9.65, "LDA": 9.76}, {"member": "3%", "r²SCAN+rVV10": 11.25, "r²SCAN": 10.7, "PBEsol": 12.07, "LDA": 12.13}], "agreement": {"margin": 0.05, "all methods": {"on_each_member's_sign": {"agree": 7, "disagree": 0}, "on_each_pair's_order": {"agree": 21, "disagree": 0}}, "r²SCAN against r²SCAN+rVV10": {"on_each_member's_sign": {"agree": 7, "disagree": 0}, "on_each_pair's_order": {"agree": 21, "disagree": 0}, "mean_difference": -0.356, "mean_absolute_difference_as_percent_of_the_mean_size": 5.8, "mean_absolute_difference_in_changes_between_members_as_percent_of_their_mean_size": 4.2}, "PBEsol against r²SCAN+rVV10": {"on_each_member's_sign": {"agree": 7, "disagree": 0}, "on_each_pair's_order": {"agree": 21, "disagree": 0}, "mean_difference": 0.236, "mean_absolute_difference_as_percent_of_the_mean_size": 4.2, "mean_absolute_difference_in_changes_between_members_as_percent_of_their_mean_size": 9.1}, "LDA against r²SCAN+rVV10": {"on_each_member's_sign": {"agree": 7, "disagree": 0}, "on_each_pair's_order": {"agree": 21, "disagree": 0}, "mean_difference": 0.336, "mean_absolute_difference_as_percent_of_the_mean_size": 5.5, "mean_absolute_difference_in_changes_between_members_as_percent_of_their_mean_size": 8.8}}}, {"quantity": "the wurtzite phase's thickness coupling kt², in %", "methods_and_checks": ["DFT, for one domain at 0 K, from structures that the learned potential PET-MAD proposed. Each functional has its own relaxations. This quantity wasn't checked against measurements in GaN."], "members": [{"member": "-3%", "r²SCAN+rVV10": 1.5, "r²SCAN": 1.2, "PBEsol": 1.3, "LDA": 1.5}, {"member": "-2%", "r²SCAN+rVV10": 2.8, "r²SCAN": 2.4, "PBEsol": 2.5, "LDA": 2.9}, {"member": "-1%", "r²SCAN+rVV10": 4.7, "r²SCAN": 4.1, "PBEsol": 4.4, "LDA": 4.9}, {"member": "0%", "r²SCAN+rVV10": 7.2, "r²SCAN": 6.4, "PBEsol": 6.8, "LDA": 7.6}, {"member": "1%", "r²SCAN+rVV10": 10.2, "r²SCAN": 9.2, "PBEsol": 9.9, "LDA": 10.8}, {"member": "2%", "r²SCAN+rVV10": 13.6, "r²SCAN": 12.4, "PBEsol": 13.5, "LDA": 14.6}, {"member": "3%", "r²SCAN+rVV10": 17.3, "r²SCAN": 15.9, "PBEsol": 17.4, "LDA": 18.6}], "agreement": {"margin": 0.15, "all methods": {"on_each_member's_sign": {"agree": 7, "disagree": 0}, "on_each_pair's_order": {"agree": 21, "disagree": 0}}, "r²SCAN against r²SCAN+rVV10": {"on_each_member's_sign": {"agree": 7, "disagree": 0}, "on_each_pair's_order": {"agree": 21, "disagree": 0}, "mean_difference": -0.814, "mean_absolute_difference_as_percent_of_the_mean_size": 9.9, "mean_absolute_difference_in_changes_between_members_as_percent_of_their_mean_size": 7.1}, "PBEsol against r²SCAN+rVV10": {"on_each_member's_sign": {"agree": 7, "disagree": 0}, "on_each_pair's_order": {"agree": 21, "disagree": 0}, "mean_difference": -0.214, "mean_absolute_difference_as_percent_of_the_mean_size": 3.0, "mean_absolute_difference_in_changes_between_members_as_percent_of_their_mean_size": 2.7}, "LDA against r²SCAN+rVV10": {"on_each_member's_sign": {"agree": 7, "disagree": 0}, "on_each_pair's_order": {"agree": 21, "disagree": 0}, "mean_difference": 0.514, "mean_absolute_difference_as_percent_of_the_mean_size": 6.3, "mean_absolute_difference_in_changes_between_members_as_percent_of_their_mean_size": 8.2}}}, {"quantity": "the wurtzite phase's C33, in GPa", "methods_and_checks": ["DFT, for one domain at 0 K, from structures that the learned potential PET-MAD proposed. Each functional has its own relaxations. Against measurements, the stiffness of stress-free cells in r²SCAN+rVV10 had errors of −2 to +5% (5 values) in GaN."], "members": [{"member": "-3%", "r²SCAN+rVV10": 342.0, "r²SCAN": 339.0, "PBEsol": 325.0, "LDA": 345.0}, {"member": "-2%", "r²SCAN+rVV10": 316.0, "r²SCAN": 315.0, "PBEsol": 301.0, "LDA": 318.0}, {"member": "-1%", "r²SCAN+rVV10": 292.0, "r²SCAN": 292.0, "PBEsol": 278.0, "LDA": 293.0}, {"member": "0%", "r²SCAN+rVV10": 269.0, "r²SCAN": 270.0, "PBEsol": 256.0, "LDA": 269.0}, {"member": "1%", "r²SCAN+rVV10": 248.0, "r²SCAN": 248.0, "PBEsol": 234.0, "LDA": 246.0}, {"member": "2%", "r²SCAN+rVV10": 228.0, "r²SCAN": 229.0, "PBEsol": 215.0, "LDA": 225.0}, {"member": "3%", "r²SCAN+rVV10": 210.0, "r²SCAN": 211.0, "PBEsol": 197.0, "LDA": 207.0}], "agreement": {"margin": 1.5, "all methods": {"on_each_member's_sign": {"agree": 7, "disagree": 0}, "on_each_pair's_order": {"agree": 21, "disagree": 0}}, "r²SCAN against r²SCAN+rVV10": {"on_each_member's_sign": {"agree": 7, "disagree": 0}, "on_each_pair's_order": {"agree": 21, "disagree": 0}, "mean_difference": -0.143, "mean_absolute_difference_as_percent_of_the_mean_size": 0.4, "mean_absolute_difference_in_changes_between_members_as_percent_of_their_mean_size": 2.8}, "PBEsol against r²SCAN+rVV10": {"on_each_member's_sign": {"agree": 7, "disagree": 0}, "on_each_pair's_order": {"agree": 21, "disagree": 0}, "mean_difference": -14.1, "mean_absolute_difference_as_percent_of_the_mean_size": 5.2, "mean_absolute_difference_in_changes_between_members_as_percent_of_their_mean_size": 2.8}, "LDA against r²SCAN+rVV10": {"on_each_member's_sign": {"agree": 7, "disagree": 0}, "on_each_pair's_order": {"agree": 21, "disagree": 0}, "mean_difference": -0.286, "mean_absolute_difference_as_percent_of_the_mean_size": 0.7, "mean_absolute_difference_in_changes_between_members_as_percent_of_their_mean_size": 5.0}}}]}